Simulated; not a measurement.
{"formula": "BaZrO3", "space_group": "Pm-3m", "property": "Bader charges", "method": {"name": "r²SCAN, with Bader's analysis of the density", "program": "our DFT code", "known_error": "In our tests on over 100 crystals, our DFT code's and VASP's mean charges of an element differed by 0.01 e in the median, and by about 0.3 e at most, in perchlorates, where our DFT code's match a calculation with all the electrons."}, "notes": ["A Bader charge is not an oxidation state: in a salt it's usually smaller, and in an alloy it also counts how the atoms share the space.", "Our own script averages the atoms' charges, and gives any maximum of the density on a bond between two like atoms of a non-metal or metalloid to those atoms.", "The remaining notes are on the crystal's structure and ground state.", "The gap in r²SCAN is typically 20 to 30% too narrow, by our tests."], "structure": {"cell": {"a": 4.205}, "sites": [["Ba", "1a", 0, 0, 0], ["Zr", "1b", 0.5, 0.5, 0.5], ["O", "3c", 0, 0.5, 0.5]], "relaxed_in": "r²SCAN", "starting_structure": "a calculated one from the Open Quantum Materials Database"}, "values": {"mean_charges_e": {"Ba": 1.58, "Zr": 2.64, "O": -1.41}, "mean_basin_volumes_Å3": {"Ba": 22.6, "Zr": 9.9, "O": 14.0}}, "ground_state": {"method": "r²SCAN", "program": "our DFT code", "energy_above_hull_meV_per_atom": 0, "magnetic_order": "none"}, "notes_on_the_results": {"notes": ["The remaining notes are on the crystal's structure and ground state.", "The crystal's relaxation began in space group P4mm with 5 atoms in the primitive cell, and ended within 0.03 Å of the higher symmetry of space group Pm-3m."]}, "run_times": {"this_property": ["Our DFT code, r²SCAN single point with Bader charges (5 atoms, 490 k-points): 5 s on 4 vCPUs (AMD EPYC)."]}}